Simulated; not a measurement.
{"material": "amorphous Si₃₇Sr₃₇Al₂₆ oxide", "nominal_atomic_percent": {"Al": 10.4, "O": 60.0, "Si": 14.8, "Sr": 14.8}, "how_its_cells_were_made": "The learned potential PET-MAD-S 1.6 cooled 6 melts of about 101 atoms (starting temperature 3900 to 4200 K) at 86 to 92 K/ps, with its pressure corrected to DFT's, to 45% of their starting temperature, and then to 300 K in a few ps. VASP, in r²SCAN+rVV10 without spin, then relaxed each glass's atoms and volume at 0 K. Springs kept the hot anions from pairing. So fast a quench leaves more disorder than a real glass has, and the composition may really crystallise or unmix.", "cells": 6, "density": {"method": "The volume that VASP's r²SCAN+rVV10 gave after the learned potential's quench.", "known_error": "It was 4% from the measured density (root mean square) in 45 oxide glasses and dense films.", "g_per_cm3": 3.41}, "thermal_conductivity": {"method": "Calculated by the harmonic theory of Allen and Feldman, in r²SCAN+rVV10 without spin, by our plane-wave PAW DFT code. That relaxed each cell's atoms again at its volume, to 0.003 eV/Å, and found its force constants by perturbation theory, at 500 eV and Γ. They were interpolated to 4×4×4 wavevectors, with the long-ranged forces of the Born charges. A mode's diffusivity sums its couplings to the others by the heat flux, and we gave that sum's delta function a Gaussian's standard deviation of 1.2 to 1.3 meV, which is four spacings of the lower half of the modes. The modes have Bose–Einstein statistics, and the structure is frozen at every temperature. Anharmonicity, the long free paths of sound waves, any electrons' heat and a film's interfaces are left out.", "known_error": "It usually reads low, and it failed its check on films. For about 55 bulk oxide glasses at room temperature, it gave a median 0.8 of the measured value, and 0.65 to 1.1 for eight in ten. About a quarter of those were measured as diffusivities, which we multiplied by our own heat capacities. For 19 oxide and nitride films the median was 0.8 too, but that range was 0.5 to 1.6, and it predicted the changes between one laboratory's films no better than assuming none. In–Zn and In–Ga–Zn oxides read 0.45 to 0.75, and no oxide of Hf or Zr could be checked. Other temperatures are nearly unchecked, and the cold values can be much lower still, as Si₃N₄'s was at 100 K.", "numerical_tests": "In tests on three to fourteen oxide cells each, other k-points, a higher cutoff or HSE06 moved the value at 300 K by under 2%. Twice the atoms moved Al₂O₃'s by 2%, and SiO₂'s by −1 ± 8%. VASP's force constants, with our own sum, agreed within 3% in two cells.", "at_300_k_w_per_m_k": 0.658, "its_standard_error_over_the_cells": 0.02, "by_cell_at_300_k_w_per_m_k": {"1": 0.583, "2": 0.679, "3": 0.697, "4": 0.681, "5": 0.632, "6": 0.677}, "thermal_diffusivity_at_300_k_mm2_per_s": 0.336, "by_temperature_w_per_m_k": {"100 K": 0.373, "150 K": 0.487, "200 K": 0.564, "250 K": 0.618, "300 K": 0.658, "400 K": 0.711, "500 K": 0.743, "600 K": 0.764}}, "minimum_thermal_conductivity": {"method": "Cahill and Pohl's formula, for comparison, with the speeds of sound from Voigt's averages of VASP's r²SCAN+rVV10 elastic constants. For those a learned potential proposed how the ions follow a strain.", "known_error": "For about 75 oxides and nitrides, the value at 300 K was a median 1.0 times the measured one, and 0.7 to 1.6 for eight in ten. Such cells' Young's moduli average about a fifth under the measured ones, so the speeds are probably a tenth low.", "longitudinal_and_transverse_speeds_km_per_s": [5.19, 2.87], "at_300_k_w_per_m_k": 0.92, "at_high_temperature_w_per_m_k": 1.0}, "thermodynamics": {"method": "Our harmonic sums over the same r²SCAN+rVV10 modes of our DFT code, at constant volume.", "known_error": "They weren't checked against measurements. They leave out anharmonicity, expansion, the glass transition and the configurational entropy.", "heat_capacity_j_per_g_k": {"100 K": 0.247, "150 K": 0.359, "200 K": 0.447, "250 K": 0.518, "300 K": 0.575, "400 K": 0.657, "500 K": 0.709, "600 K": 0.743}, "vibrational_entropy_at_300_k_j_per_k_and_mole_of_atoms": 18.4, "zero_point_energy_mev_per_atom": 83.6}, "vibrations": {"method": "Our sums over the same harmonic r²SCAN+rVV10 modes and Allen–Feldman diffusivities of our DFT code, with the cells pooled. A participation ratio is 1 where all atoms share a mode's energy equally.", "known_error": "They weren't checked against measurements. In four cells of various glasses, VASP's wavenumbers agreed within about 5 cm⁻¹ (root mean square). So small a cell describes the lowest band poorly, and overstates a localised mode's participation ratio.", "columns": ["per cent of the modes", "their mean diffusivity in mm²/s", "per cent of the conductivity at 300 K", "their mean participation ratio at Γ", "per cent of the infrared intensity at Γ, by the Born charges of every cell"], "by_wavenumber_per_cm": {"0 to 100": [9.7, 0.598, 25.0, 0.21, 1.2], "100 to 200": [17.5, 0.422, 30.8, 0.34, 5.0], "200 to 300": [13.8, 0.309, 16.5, 0.43, 4.9], "300 to 400": [11.9, 0.277, 11.5, 0.38, 5.9], "400 to 500": [10.8, 0.249, 8.1, 0.38, 9.8], "500 to 600": [6.8, 0.166, 2.9, 0.28, 5.0], "600 to 700": [6.1, 0.158, 2.0, 0.24, 7.7], "700 to 800": [4.6, 0.095, 0.7, 0.14, 7.2], "800 to 900": [4.8, 0.076, 0.4, 0.09, 14.6], "900 to 1000": [7.7, 0.153, 1.1, 0.15, 23.2], "1000 to 1100": [5.7, 0.191, 0.8, 0.13, 13.7], "1100 to 1200": [0.7, 0.097, 0.0, 0.04, 1.7]}}, "dielectric_response": {"method": "Perturbation theory in r²SCAN+rVV10 by our DFT code, on a shifted 2×2×2 mesh, with the ions' part from the harmonic modes at Γ. One soft mode can dominate that part in a cell, so these are medians over every cell.", "known_error": "These weren't themselves checked against measurements. In 356 oxide cells both constants were a median 2% above those of a method in VASP, whose static constant erred by about 25% against measured oxides. That one was 1.6 to 1.8 times too high for five of nine films with much La or Zr, and only 0.4 to 0.6 of the four highest measured constants, those of Nb₂O₅, SrTa₂O₆, LaLuO₃ and a bismuth borate.", "electronic_dielectric_constant": 2.66, "static_dielectric_constant": 8.67, "mean_born_charges_e": {"Al": 2.6, "O": -1.78, "Si": 2.97, "Sr": 2.41}}, "run_times": ["r²SCAN+rVV10 relaxation, perturbation theory with a field and Allen–Feldman sums in our DFT code, 6 runs (100 to 105 atoms): 433 to 598 s each on 16 vCPUs (AMD EPYC)."]}